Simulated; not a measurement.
{"formula": "La2YZn2Ga2", "space_group": "R-3m", "property": "optical response and colour of a metal", "method": {"name": "r²SCAN", "program": "dft", "known_error": "In our tests on 21 metals, its reflectance near 633 nm missed the measured one by 4 percentage points in the median, but by 19 to 28 in copper, TiN and AuAl₂, and in an earlier test by 38 in VN."}, "notes": ["The spectrum is that of independent particles, without local fields or spin–orbit coupling. The free electrons' damping isn't calculated, but taken as 0.1 eV. The transitions between bands are smeared by 0.1 eV, and their lifetimes, which would smooth peaks and dips, are left out.", "A reflectance is a flat surface's at normal incidence, and the colour is that of its mirror reflection in daylight. They and ε are means over polarisations. The film is free-standing and has that mean ε, and the sunlight is AM1.5G. The sphere is far smaller than the wavelength, and a value for a range is a mean over photon energy.", "r²SCAN misplaces the f levels of La, so the transitions from or to them are unreliable.", "The lowest plasmon is taken as the first energy at which ε₁ rises through zero with an ε₂ under 2, or under 5 if that zero is sharp. The strongest peak of energy loss can lie far higher. Over 8 eV ε₁ often grazes zero, so the plasmon can be many eV wide, and another zero could have counted. Its energy hasn't been tested against measurement."], "structure": {"cell": {"a": 4.39, "c": 28.409}, "sites": [["La", "6c", 0, 0, 0.1346], ["Y", "3a", 0, 0, 0], ["Zn", "6c", 0, 0, 0.3984], ["Ga", "6c", 0, 0, 0.267]], "relaxed_in": "r²SCAN", "starting_structure": "a calculated one from the Alexandria database"}, "values": {"unscreened_plasma_energy_of_free_electrons_eV": 2.93, "least_unscreened_plasma_energy_over_polarisations_eV": 2.28, "polarisation_of_plasmon_and_onset": "along c", "lowest_plasmon_eV": 12.51, "interband_onset_eV": null, "reflectance_percent": {"450 nm": 57, "550 nm": 64, "633 nm": 66, "650 nm": 66}, "permittivity_at_633_nm": {"ε1": -8.8, "ε2": 28}, "interband_ε2": {"0.5 eV": 55, "0.75 eV": 56, "1 eV": 42, "1.25 eV": 32, "1.5 eV": 39, "2 eV": 26, "3 eV": 12, "5 eV": 9.0}, "plasmonic_quality_−ε1/ε2_at_633_nm": 0.32, "colour_CIELAB": {"L*": 84, "a*": -1, "b*": 6, "C*": 6}, "sunlight_absorbed_by_an_opaque_piece_percent": 38, "daylight_through_a_10_nm_film_percent": 19, "width_of_hyperbolic_range_eV": 0.0, "absorption_of_a_small_sphere_in_water_um2_per_um3": {"400 to 700 nm": 15, "700 to 1350 nm": 3.5}, "mean_interband_ε2_from_800_to_2500_nm": 44}, "ground_state": {"method": "r²SCAN", "program": "dft", "energy_above_hull_meV_per_atom": 92, "magnetic_order": "none"}, "notes_on_the_results": {"notes": ["The free electrons' plasma energy is 2.93 eV (2.3 across c and 3.9 along c). The plasmon is given for light polarised along c, where the crystal conducts best. With the transitions between bands, the lowest plasmon lies at 12.51 eV, where that polarisation's ε₁ rises through zero and ε₂, with the free electrons' part, is 0.54.", "Up to 8 eV, the mean ε₂ of the transitions between bands has a local peak of 39 at 1.6 eV. For light polarised along c, the ε₂ of the transitions between bands is already over 1 at 0.3 eV, the lowest energy that is looked at, so no onset is given. A clear window, in which it stays under 1 just above the plasmon, is looked for only where the plasmon lies under 5 eV.", "At 633 nm, depending on the polarisation, it reflects 63% across c and 71% along c, a contrast of 7 points by the unrounded values.", "The absorption of a small sphere of it in water has no strong, clear peak between 0.5 and 5 eV, but rises to 60 μm² per μm³ by 5 eV. The sphere's plasmon needs ε₁ near −3.5 and a small ε₂.", "From 0.3 eV, the lowest energy that is looked at, to 1.72 eV, ε₁ is negative for one polarisation and positive for another. But to count as hyperbolic it has to be larger in size than ε₂ in both, and no such range is 0.05 eV wide. Within that stretch it comes nearest at 1.12 eV, where ε is 13 + 32i across c and −15 + 38i along c."]}, "run_times": {"this_property": ["r²SCAN single point with independent-particle optics (7 atoms, 400 k-points, 116 bands, k·p interpolation between the k-points): 92 s on 4 vCPUs (Intel Xeon)."]}}